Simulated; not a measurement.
{"formula": "CsCoIO6", "space_group": "P312", "property": "relaxed structure and formation energy", "method": {"name": "r²SCAN", "program": "dft", "known_error": "On oxides and halides in our tests, it missed measured formation enthalpies by 0.07 eV per atom and volumes by 1% on average. Its competing phases and elements may have used any of our builds. Put on one zero, their energies agreed within 0.13 meV per atom in nine of ten, but about one magnetic run in fifty ended in another state."}, "notes": ["A learned potential took the relaxation's first steps, and DFT finished it. No distortion of lower symmetry was looked for, except any that an order of spins or orbitals brings, so the crystal may be unstable against one.", "The values with spin–orbit coupling rest on a further run, with no atom moved and the spins started along c. All the others leave it out.", "The hull is built from a list of measured and predicted phases of these elements, in the same method. Most of those were relaxed by a learned potential and then loosely by DFT, which in a few left the potential's cell as it was.", "In our tests the cohesive energies of 22 transition metals missed by 0.4 eV per atom on average, and a compound carries its elements' errors in proportion.", "Our list of phases has no other structure of this formula, so none was compared.", "Its gap is called direct or indirect in the zone of the magnetic cell, which is 4 times as large as the crystal's primitive cell and folds its bands.", "r²SCAN can choose the wrong magnetic order, or give one to a crystal that really has none."], "caution": "Some of these results are doubtful; see the notes after them.", "values": {"formation_energy_eV_per_atom": -0.913, "energy_above_hull_meV_per_atom": 31, "cohesive_energy_eV_per_atom": 3.55, "band_gap_eV": 0.93, "gap_is_direct": true, "least_direct_gap_eV": 0.93, "density_g_per_cm3": 4.65, "volume_Å3_per_atom": 16.44, "magnetic_order": "antiferromagnetic", "kind_of_order_is_decided_in_this_method": true, "net_moment_μB_per_formula_unit": 0.0, "formation_energy_with_spin_orbit_eV_per_atom": -0.903, "band_gap_with_spin_orbit_eV": 0.93, "dimensions_of_bonding": 3, "is_polar": false, "nearest_neighbours_Å": {"Co–O": 1.87, "I–O": 1.9, "Cs–O": 3.04}, "neighbours": {"Cs": "6 O at 3.04 Å [6 more O at 3.89 Å]", "Co": "6 O at 1.87 Å [CoO₆ octahedron, angles 81 to 99°]", "I": "6 O at 1.90 Å [IO₆ octahedron, angles 80 to 99°]", "O": "1 Co at 1.87 Å, 1 I at 1.90 Å (Co–O–I 100°) and 1 Cs at 3.04 Å"}, "lowest_mixture_of_other_formulas": [{"formula": "CsIO3", "space_group": "R3m", "share_of_atoms": 0.556, "formation_energy_eV_per_atom": -1.021}, {"formula": "CoO2", "space_group": "Pnnm", "share_of_atoms": 0.333, "formation_energy_eV_per_atom": -1.12, "structure_is_from": "our own calculations"}, {"formula": "O2", "space_group": "C2/m", "share_of_atoms": 0.111, "formation_energy_eV_per_atom": -0.028, "structure_is_from": "the Materials Project"}], "energy_above_that_mixture_meV_per_atom": 31}, "structure": {"cell": {"a": 4.987, "c": 6.87}, "sites": [["Cs", "1a", 0, 0, 0], ["Co", "1d", "1/3", "2/3", 0.5], ["I", "1f", "2/3", "1/3", 0.5], ["O", "6l", 0.0036, 0.3844, 0.655]], "relaxed_in": "r²SCAN", "before_relaxation": {"source": "a calculated one from the Open Quantum Materials Database", "space_group": "P312", "cell": {"a": 4.994, "c": 6.734}, "sites": [["Cs", "1a", 0, 0, 0], ["Co", "1d", "1/3", "2/3", 0.5], ["I", "1f", "2/3", "1/3", 0.5], ["O", "6l", 0.0043, 0.3839, 0.6603]]}}, "notes_on_the_results": {"notes": ["Through its 6 O, Co shares edges with 3 I. Through its 6 O, I shares edges with 3 Co. That count leaves out Cs.", "The formation energy is relative to bcc Cs, ferromagnetic fcc Co (lower in r²SCAN than its usual form), solid I₂ and O₂ molecules.", "In its magnetic order, a distortion strains the crystal by up to 0.6% and shifts atoms by up to 0.06 Å, which is averaged out in the structure that is given. Before that averaging, Co has 6 O at 1.82 to 1.91 Å.", "Without a U, the gap in r²SCAN of a compound with moments on an open d shell can be several times too narrow."]}, "run_times": {"relaxation_and_ground_state": ["The learned potential PET-OMat, first guess at the structure, which DFT may not use (9 atoms): 10 s on 4 vCPUs (AMD EPYC).", "r²SCAN single point, 6 runs (spin-polarised): from 24 s (9 atoms, 81 k-points) to 40 s (9 atoms, 192 k-points, light settings) on 4 vCPUs (Intel Xeon), summing to 3.0 min.", "r²SCAN single point, 2 runs (9 atoms, 700 k-points, spin-polarised): 19 to 25 s each on 16 vCPUs.", "r²SCAN relaxation, 2 runs (9 atoms, 294 k-points, spin-polarised): 36 s (7 steps) and 56 s (5 steps) on 16 vCPUs.", "r²SCAN single point, 6 runs (light settings): from 12 s (9 atoms, 245 k-points) to 35 s (9 atoms, 150 k-points, spin-polarised) on 4 vCPUs (Intel Xeon), summing to 2.5 min.", "r²SCAN single point, 9 runs (spin-polarised): from 14 s (18 atoms, 96 k-points, light settings) to 2.0 min (36 atoms, 72 k-points) on 16 vCPUs (Intel Xeon), summing to 5.7 min.", "r²SCAN relaxation, 5 runs (spin-polarised): from 27 s (18 atoms, 60 k-points, 8 steps) to 2.9 min (36 atoms, 30 k-points, 11 steps) on 16 vCPUs (Intel Xeon), summing to 7.3 min.", "r²SCAN single point with band energies, 3 runs (36 atoms, spin-polarised): from 39 s (24 k-points, bands at 10 k-points) to 2.7 min (72 k-points, bands at 60 k-points) on 16 vCPUs (Intel Xeon), summing to 5.3 min.", "r²SCAN+SOC single point with band energies (36 atoms, 24 k-points, bands at 10 k-points): 2.9 min on 16 vCPUs (Intel Xeon).", "Together these used 6.7 vCPU-hours."]}}